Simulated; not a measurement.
{"formula": "LiCdP", "space_group": "F-43m", "property": "relaxed structure and ground state", "method": {"name": "PBE", "program": "dft", "in_general": "The crystal is relaxed with density functional theory in a plane-wave PAW code, using PBE, a GGA functional, with spin. DFT starts from a learned potential's guess (PET-MAD or PET-OMat) where that lies near the starting structure, and from the starting structure too where the guess goes far. A few collinear magnetic orders are tried wherever a moment survives, and the relaxation keeps the starting symmetry unless such an order lowers it. All this is at 0 K, for perfectly ordered crystals, without zero-point energy, spin–orbit coupling, a Hubbard U or long-range dispersion forces."}, "values": {"volume_Å3_per_atom": 19.16, "density_g_per_cm3": 4.34, "formation_energy_eV_per_atom": -0.486, "band_gap_eV": 0.6, "least_direct_gap_eV": 0.6, "magnetic_order": "none"}, "structure": {"cell": {"a": 6.126}, "sites": [["Li", "4a", 0, 0, 0], ["Cd", "4b", 0.5, 0.5, 0.5], ["P", "4c", 0.25, 0.25, 0.25]], "relaxed_in": "PBE", "starting_structure": "a calculated one from the Open Quantum Materials Database", "before_relaxation": {"space_group": "F-43m", "cell": {"a": 6.094}, "sites": [["Li", "4a", 0, 0, 0], ["Cd", "4b", 0.5, 0.5, 0.5], ["P", "4c", 0.25, 0.25, 0.25]]}}, "notes_on_the_results": {"notes": ["Relaxed LiCdP: space group F-43m, 3 atoms in the primitive cell, 19.16 Å³ per atom, 4.34 g/cm³", "Neighbours: Li has 4 P at 2.65 Å and 6 Cd at 3.06 Å [LiP₄ tetrahedron]. Cd has 4 P at 2.65 Å and 6 Li at 3.06 Å [CdP₄ tetrahedron]. P has 4 Li at 2.65 Å and 4 Cd at 2.65 Å [PLi₄Cd₄ cube].", "Formation energy: −0.486 eV per atom, from bcc Li (space group Im-3m), hcp Cd (space group P6_3/mmc) and black P (space group Cmce; measured enthalpies usually start from red P or else from white P, which lies higher).", "Magnetism: no moments survive from a start with parallel spins.", "Band gap (PBE): 0.60 eV, direct, at Γ."]}, "run_times": {"this_calculation": ["The learned potential PET-MAD, first guess at the structure, which DFT may not use (3 atoms): 7 s on 4 vCPUs (AMD EPYC).", "PBE single point, 3 runs (3 atoms): from 3 s (6×6×6 k-mesh, spin-polarised) to 4 s (9×9×9 k-mesh) on 4 vCPUs (AMD EPYC), summing to 10 s.", "PBE relaxation (3 atoms, 7×7×7 k-mesh, 5 steps): 4 s on 4 vCPUs (AMD EPYC).", "PBE single point with band energies, 2 runs (3 atoms, 7×7×7 k-mesh): 3 s (bands at 8 k-points) and 4 s (bands at 83 k-points) on 4 vCPUs (AMD EPYC).", "Together these used 1.9 vCPU-minutes."]}}